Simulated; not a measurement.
{"film": "CoSi2", "face": "CoSi₂(110)", "precursor": "Co(CO)3(NO)", "co_reactants": ["SiH2I2"], "about": "A calculated cycle of thermal atomic layer deposition (ALD), in growth on one face of the film itself, so it says nothing of nucleation on another material. Its values are calculated, and use a measurement only where they say so. The precursor and the process may never have been tried, and volatility wasn't calculated. * marks an adsorbed species, (g) a gas and (s) a solid. Formulas show which atoms are joined, and no multiple bonds.", "caveat": "In rev-vdW-DF2's tests of this slab with Cl, CO and an adatom, a finer k-mesh than the energies' moved an energy of adsorption by up to 0.03 eV (1.8%), a wider cell (where the site was the same) by 0.02 eV (1.3%), and more held layers by 0.03 eV (1.8%), where the percentages are of those energies' mean size.", "series": ["Thermal ALD on CoSi₂(110) with SiH2I2, in which the metal's precursor changes", "Thermal ALD on CoSi₂(110) from Co(CO)3(NO), in which the co-reactant changes", "Thermal ALD from Co(CO)3(NO) and SiH2I2, in which the film or its face changes"], "conditions": "Co(CO)3(NO) at 10 Pa for 2 s, then SiH2I2 at 100 Pa for 10 s, each followed by 5 s in vacuum.", "method": {"slab": "The slab was cut from the crystal at rev-vdW-DF2's lattice (a = 5.349 Å), and is 7.6 Å thick, with its lowest 60% of atoms held and Co and Si outermost. In rev-vdW-DF2 its surface energy is 16% above that of the lowest face that was tried, (111), at chemical potentials midway between those of the film's equilibria with its two neighbouring solids.", "dft": "Plane-wave PAW DFT in our DFT code. Each adsorbed fragment and each step was calculated alone on a slab about 11 to 14 Å wide. Learned potentials proposed poses and paths, and rev-vdW-DF2 gave the structures and the adsorbates' harmonic vibrations. r²SCAN+rVV10, optB88-vdW and RPBE are single points on those. optB88-vdW is close kin to rev-vdW-DF2, so their agreement shows little. RPBE has no dispersion, and can leave a molecule unbound on those structures, which acts as a false barrier to its landing, so its kinetics means little for bulky precursors.", "network": "The steps were listed by rule: the loss of each ligand, the scissions of small fragments, chosen transfers of H and of ligands, and the ways to volatile products. A step outside that list may be faster. A metal complex or silane that any of our cycles doses is taken only in the pose in which it lands, even where a step makes it on the face. Some have a form that is lower by 0.2 to about 2 eV, so such a step can be far too slow. No step here joins C* to C2*, which can matter. ", "rates": "Harmonic transition-state theory, on the adsorbates' own modes less a saddle's lowest, with those under 50 cm⁻¹ raised to that, and ideal gases with their full entropy. There's no tunnelling, and equivalent paths count once. Diffusion and a molecule's landing in its adsorbed state are assumed to have no barrier. An atom joins or leaves a solid, with no barrier, as a bare adatom. On a flat face a lone one usually lies well above the solid, so the last ligand may leave more easily at a real step or island. A metal atom can also do so with one of the face's O, as at a kink, and in a further run with one halogen. Either can give etching, which may or may not be real. Where DFT's layers of a compound film's own elements, or of Al or Zn, gather into islands, atoms also pass straight between those and the solids, which can speed etching as well as growth, though a step's values are a lone adatom's. Other atoms first have to leave theirs.", "simulation": "Our own mean-field rate equations, with 15 sites a nm² and nothing fitted to measurements, ran from the clean face for up to 100 cycles. Residues can go on building up for thousands, so even a growth that isn't marked as still changing may later fall, or stop. By-products never return, one with a metal, Si or B but no C or H leaves no faster than its vapour pressure in that functional allows (where it isn't also a reactant, and the calculated solids and 100 Pa of O2 can make it up; RPBE's is often many powers of ten above the others', and can give false etching), and the face keeps its structure. In a cycle, residues stay on top and block the face, and a solid that their chemical potentials favour is only noted. The precursor was also run by itself, on the steps that all its cycles on this face share, and once more with its metal's carbides, nitrides, oxides and phosphides free to grow and one atomic layer of the film within reach. Any carbon of its own can also become graphite, with no barrier, in a third such run, and in no other. In those three its own O, and its N except on a nitride, are crowded as its other fragments are. No other solid has a surface of its own, so the model can miss the growth of an oxide that ends a real window. The cycles ended sooner only where they repeated exactly, or were very slow to integrate. Any others are marked as still changing if their deposit varied by over 5% plus 0.005 atoms a nm² in the last 30, unless they swing. A swing's mean can depend on the time steps. The metal and each calculated compound of the film's two elements can grow, with no barrier to nucleation or to mixing, though a bare metal atom reaches a compound only through its pure solid, and one atomic layer of the earlier film can react in each cycle, or in the whole of a reactant's run by itself. Many windows rest on that depth. Si or B that nothing takes up stays adsorbed, so its dose limits itself by assumption. Bare foreign adatoms that are under 1e-20 a site name no solid, unless the face also holds islands of them, or bare carbon chains.", "crowding": "A fragment's binding weakens as in DFT's layers of it, or of one with the same two or more atoms other than H, and steeply beyond the densest, which a small cell can make too sharp for a large ligand. Any other, and NH3, is raised by the layer's spreading pressure times its van der Waals footprint, and if it's volatile by at most its binding. Any attraction in DFT's layers is left out, unless single atoms gather into islands. A gas with a calculated vapour pressure counts as volatile above 1e-4 Pa, a sharp switch that can itself start or stop the growth. Only this cycle's own layers lend their curves, so another cycle on this face may crowd the same fragment differently. A molecule that may lie on top of the layer takes almost no room, so one that evaporates slowly can pile up past a layer. A metal complex's saddle is raised as its reactants are, and any other by the mean of its two sides. There are no hydrogen bonds between unlike species, so NH3 and H2O are hindered too much. In 5678 of our rev-vdW-DF2 calculations of a fragment or a saddle in a layer of another, made after this rule was chosen, the mean rise was 0.52 eV, and 0.80 eV by this rule, whose mean error was 0.50 eV (77% of the rises' mean size). 40% of those layers were of O, CO, Cl or F, and 75% on pure metals. A full layer can jam, since a step's products need their whole size in it, which can give a false lack of growth. Growth can be very sensitive to those sizes: making one residue 7% smaller cut one cycle's a hundredfold, and giving fragments that differ only in H their own sizes, in place of one, moved some onsets by over 200 K, in several functionals alike. The model also assumes that H crowds only H, that bare metal atoms crowd only each other, that a co-reactant's own O, N, halogen, Si, B, Al or Zn species crowd only each other (but for O beside a halide or oxide precursor), and that all the rest crowd each other. In DFT's layers those groups do crowd each other. The assumption stands in for a real layer's defects and for reactions on top of it, so the groups' amounts can add up to more than a real face holds. One further run has a single group."}, "checks_against_measurements": ["This model missed our pass mark against published processes (70% of each outcome right, and temperatures within 50 K, better than guessing their median and 75% in order). So did an earlier version, whose cases guided its changes. It ran at its own doses, on flat faces, and is fitted to no case, but wasn't built blind to any. Growth counted, self-limited or not, at any temperature that the paper tried, unless one foreign solid stayed favoured. The figures are rev-vdW-DF2's. Its new cases are too few for a pass. Of 6 processes that grew the metal, it grew it in 3, but all of those are just old cases with one more dose. In 6 that grew an oxide or a nitride, it grew no metal, but nothing else either. For 7 precursors, its temperatures of decomposition were a mean 219 K from the published ones (42% of the absolute temperature; +162 K with its sign), or 120 K (23%; +40 K) if their carbon can become graphite, against 85 K for guessing their median. Many of the published ones are only upper bounds, and one is disputed. On the old cases, which are no test of the changes, it grew the metal in 19 of the 24 that did (RPBE in 4, and rev-vdW-DF2 in 2 if every adsorbate crowds every other), and wrongly in 3 of the 11 that didn't. It was off by 78 K (16%; +58 K) in 18 lowest reported temperatures of growth, against 47 K for guessing, and by 267 K (50%; +255 K) in 8 of decomposition, or 126 K (24%; +37 K) with graphite, against 86 K. Temperatures outside 50 to 650 °C count as those ends, and without graphite 9 of the 15 precursors didn't decompose below 650 °C. Most of the processes that grew the metal burn the ligands of Ru, Rh or Ir, and none confirms the model's growth from a chloride, or of a silicide or an aluminide.", "The model also missed our pass mark on published processes for Co, Cu, Ni, Pt, W and four nitrides, with no silicide or aluminide among them. They were listed beforehand, but the model was then changed after runs on closely related cycles, and a few weren't calculated. In rev-vdW-DF2 it grew the metal in 13 of 15 that did (7 if every adsorbate crowds every other, and 4 in RPBE), though two of those were only a Cu precursor's own decomposition. The count stayed at 13 until more of nitrogen's steps were added, which made it 14, but that came after these results had been seen, so the gain is no test. It grew the metal in just 2 of 12 more that had been set aside as poorer tests. It grew a conducting nitride in 2 of 10 that did, and only from 450 °C. Of 28 that gave an oxide, another nitride or nothing, it wrongly grew the conductor in 11 (4 with that crowding), and nothing in 14. With O₂ or O₃ as the only co-reactant, all 12 processes of Co, Cu, Ni and W really gave oxides, but it gave the metal in 7. It was off by a mean 122 K (23% of the absolute temperature; +89 K with its sign) in 11 lowest reported temperatures of growth, most of all on the nitrides, against 79 K for guessing their median. In 11 temperatures of decomposition, many only bounds and none on Cu or Ni, it was off by 264 K (51%; +264 K), or 135 K (26%; +84 K) with graphite, against 66 K. Those figures count as 650 °C the 2 that didn't grow below that, and the 7 that didn't decompose (1 with graphite).", "Against the tabulated enthalpies of 26 whole reactions of 12 precursors (halides, carbonyls and RuO₄), for each molecule of precursor, the mean absolute error was 1.57 eV (47% of the mean size) in rev-vdW-DF2, 1.59 (47%) in r²SCAN+rVV10, 1.94 (57%) in optB88-vdW and 1.76 (52%) in RPBE. Every one was too far uphill in every method, so the methods' spread doesn't show this error. VASP repeated three of them in all but RPBE, and was a further 0.05 to 0.36 eV uphill (2% to 13% of the error). In rev-vdW-DF2, 93 differences between them of over 0.3 eV (5.1 on average) were 15% off, and 95% had the right sign. So rev-vdW-DF2 missed our pass mark (0.5 eV and 15%). For 3 that burn two precursors' ligands, the mean absolute error was 5.53 eV (8.9% of the mean size) in rev-vdW-DF2, 4.46 (7.1%) in r²SCAN+rVV10, 5.67 (9.1%) in optB88-vdW and 4.88 (7.8%) in RPBE. So rev-vdW-DF2 missed our pass mark (the same).", "Against 15 barriers of small molecules on Ru, Rh, Ir and NiAl, derived from measurements (three are those of functionals that match molecular beams, one of them RPBE), the mean absolute error was 0.41 eV (46% of the mean size) in rev-vdW-DF2, 0.50 (55%) in r²SCAN+rVV10, 0.35 (39%) in optB88-vdW and 0.16 (18%) in RPBE. On average rev-vdW-DF2 put the 7 from the gas 0.56 eV (77%) too low, the 5 splittings on the surface 0.29 eV (31%) too low and the 3 recombinations 0.28 eV (22%) too high. In rev-vdW-DF2, 29 differences between them of over 0.2 eV (0.87 on average) were 58% off, and 86% had the right sign. So rev-vdW-DF2 missed our pass mark (0.2 eV and 25%, with differences under 50% off and 85% right in sign). RPBE met it. Trends between faces are barely tested. No measured case had a halogen, a precursor or a large ligand, or was on Mo or a silicide.", "Against 9 binding energies of H, O and small molecules on Ru, Rh and Ir, derived from measurements, the mean absolute error was 0.33 eV (29% of the mean size) in rev-vdW-DF2, 0.49 (43%) in r²SCAN+rVV10, 0.33 (29%) in optB88-vdW and 0.29 (25%) in RPBE. In rev-vdW-DF2, all of them were too strong. RPBE's error is mostly that of NH₃ and two alkanes, which it binds too weakly or not at all. In rev-vdW-DF2, 7 differences between them of over 0.2 eV (0.61 on average) were 25% off, and 100% had the right sign. So rev-vdW-DF2 missed our pass mark (0.2 eV and 25%, with differences under 50% off and 85% right in sign). Trends between faces are barely tested. No measured case had a halogen, a precursor or a large ligand, or was on Mo or a compound."], "this_network": {"fragments": 68, "steps": {"with a saddle": 94, "with no saddle on their lowest proposed path": 4, "with an estimated top": 1, "dropped, since a fragment of theirs falls apart by itself": 2}, "layers": 21}, "how_steps_are_given": "Each functional's list is the reaction energy and the barrier (electronic, in eV), and log10 of the rate constant per second at 200, 300 and 400 °C. All are for the bare face, and count from reactants that lie apart, so crowding changes them. A rate is the constant times each reactant's coverage, and a landing's is for one site at its dose's pressure. The bonds and the prefactor are rev-vdW-DF2's, and the prefactor goes with the electronic barrier at 300 °C. The lists of fastest steps rank only scissions, chosen transfers and desorption, and not additions or most other reverse steps, which may be faster.", "cycle": {"simulation": "rev-vdW-DF2's at 400 °C", "outcome": "no growth of CoSi2, with solid Si3N4 favoured", "route": "A closed route for one unit of film, which doesn't run at any useful rate. It's pieced together from the commonest steps in any of that simulation's cycles, with a preference for taking up a co-reactant and for ordinary by-products.", "net": {"reaction": "Co(CO)3(NO)(g) + 2 SiH2I2(g) → CoSi2(s) + 3 CO(g) + NO(g) + 4 HI(g)", "electronic energy, and free energy at 200, 300 and 400 °C with each gas at 1 bar, in eV": {"rev-vdW-DF2": [4.74, 1.33, 0.7, 0.07], "r²SCAN+rVV10": [4.8, 1.39, 0.76, 0.13], "optB88-vdW": [5.02, 1.61, 0.98, 0.35], "RPBE": [4.72, 1.31, 0.68, 0.05]}, "agreement": "The functionals agree on the sign at 300 °C, where they differ by up to 0.30 eV, or 38% of its mean size.", "by_other_methods": {"about": "Enthalpy at 298 K, partly from measurement. The gases and the solid's free atoms are in each method, in Gaussians, with rev-vdW-DF2's vibrations. The atoms condense by their elements' measured enthalpies of sublimation (CRC Handbook, 2000), and a compound forms from its elements in rev-vdW-DF2. It has no spin–orbit coupling, whose lowering of a heavy atom would put deposition further downhill. No rate or simulation uses it. Against the tabulated enthalpies of 12 reductions of gaseous halides and oxides by H₂, the mean absolute error was 0.46 eV (20% of the mean size) in ωB97M-V, 0.55 (23%) in ωB97M(2) and 0.35 (15%) in CCSD(T). So ωB97M-V missed our pass mark (0.5 eV and 15%). On the 26 reactions by which the slabs' methods were checked, the mean absolute error was 0.72 eV (21% of the mean size) in ωB97M-V, 0.85 (25%) in ωB97M(2) and 0.32 (9.4%) in CCSD(T). On the 3 that burn ligands, the mean absolute error was 1.68 eV (2.7% of the mean size) in ωB97M-V, 1.68 (2.7%) in ωB97M(2) and 0.32 (2.1%) in CCSD(T) (on the 1 that gave a value). No scored case had Rh or Ir. The double hybrid ωB97M(2) can break down on Ni and Co complexes: it gives 4.0 eV for Ni(CO)4 → Ni + 4 CO, over twice CCSD(T)'s 1.9. No scored case had Co.", "enthalpy_at_25_°C_eV": {"ωB97M-V": 1.32, "ωB97M(2)": 5.11}}}, "doses": [{"dose": "Co(CO)3(NO)", "sum": "Co(CO)3(NO)(g) + 2 Si* → CoSi2(s) + 3 CO(g) + NO(g)", "steps": [{"step": "Co(CO)3(NO)(g) → Co(CO)3(NO)*", "rev-vdW-DF2": [-2.38, 0.0, 3.8, 3.7, 3.7], "r²SCAN+rVV10": [-2.78, 0.0, 3.8, 3.7, 3.7], "optB88-vdW": [-2.38, 0.0, 3.8, 3.7, 3.7], "RPBE": [-0.88, 0.0, 3.8, 3.7, 3.7]}, {"step": "Co(CO)3(NO)* → Co(CO)3* + NO*", "rev-vdW-DF2": [-0.41, 0.0, 12.5, 12.5, 12.5], "r²SCAN+rVV10": [-0.42, 0.04, 12.1, 12.1, 12.2], "optB88-vdW": [-0.39, 0.0, 12.7, 12.6, 12.6], "RPBE": [-0.86, 0.0, 13.0, 13.1, 13.0], "bonds_at_the_saddle": "Co–O 2.60 Å", "log10_prefactor": 12.5}, {"step": "Co(CO)3* → Co(CO)2* + CO*", "rev-vdW-DF2": [-0.3, 0.31, 9.8, 10.4, 10.8], "r²SCAN+rVV10": [-0.3, 0.44, 8.4, 9.2, 9.7], "optB88-vdW": [-0.36, 0.28, 10.1, 10.6, 10.9], "RPBE": [-0.39, 0.3, 9.9, 10.4, 10.8], "bonds_at_the_saddle": "Co–C 2.16 Å", "log10_prefactor": 13.1}, {"step": "Co(CO)2* → Co(CO)* + CO*", "note": "Its lowest proposed path had no saddle. Any further barrier is the height of a pose on that path over the lowest one.", "rev-vdW-DF2": [-1.37, 0.12, 12.2, 12.5, 12.7], "r²SCAN+rVV10": [-1.51, 0.19, 11.4, 11.8, 12.1], "optB88-vdW": [-1.23, 0.22, 11.1, 11.6, 11.9], "RPBE": [-1.32, 0.22, 11.1, 11.6, 12.0], "log10_prefactor": 13.5}, {"step": "Co(CO)* → Co* + CO*", "rev-vdW-DF2": [-0.18, 6.8, 7.8, 8.5], "r²SCAN+rVV10": [-0.1, 0.66, 5.8, 7.0, 7.8], "optB88-vdW": [-0.23, 0.59, 6.5, 7.6, 8.3], "RPBE": [-0.23, 0.62, 6.2, 7.3, 8.1], "bonds_at_the_saddle": "Co–C 2.11 Å", "log10_prefactor": 12.7}, {"step": "CO* → CO(g)", "times": "3", "rev-vdW-DF2": [1.72, 1.72, -1.8, 1.2, 3.3], "r²SCAN+rVV10": [1.85, 1.85, -3.2, 0.1, 2.4], "optB88-vdW": [1.71, 1.71, -1.7, 1.3, 3.4], "RPBE": [1.39, 1.39, 1.7, 4.1, 5.8], "log10_prefactor": 16.3}, {"step": "NO* → NO(g)", "rev-vdW-DF2": [2.17, 2.17, -6.2, -2.4, 0.3], "r²SCAN+rVV10": [2.12, 2.12, -5.7, -2.0, 0.6], "optB88-vdW": [2.15, 2.15, -6.0, -2.2, 0.4], "RPBE": [1.78, 1.78, -2.1, 1.0, 3.2], "log10_prefactor": 16.7}, {"step": "Co* → Co(s)", "reaction_energy_eV": {"rev-vdW-DF2": 1.18, "r²SCAN+rVV10": 1.08, "optB88-vdW": 1.07, "RPBE": 1.26}}, {"step": "Co(s) + Si* → CoSi(s)", "reaction_energy_eV": {"rev-vdW-DF2": -1.18, "r²SCAN+rVV10": -0.94, "optB88-vdW": -1.02, "RPBE": -1.03}}, {"step": "CoSi(s) + Si* → CoSi2(s)", "reaction_energy_eV": {"rev-vdW-DF2": -0.18, "r²SCAN+rVV10": -0.16, "optB88-vdW": -0.19, "RPBE": -0.08}}]}, {"dose": "SiH2I2", "sum": "2 SiH2I2(g) → 4 HI(g) + 2 Si*", "steps": [{"step": "SiH2I2(g) → SiH2I2*", "times": "2", "rev-vdW-DF2": [-0.98, 0.0, 4.7, 4.6, 4.6], "r²SCAN+rVV10": [-1.06, 0.0, 4.7, 4.6, 4.6], "optB88-vdW": [-1.03, 0.0, 4.7, 4.6, 4.6], "RPBE": [0.03, 0.03, -0.3, 0.0, 0.3]}, {"step": "SiH2I2* → SiHI2* + H*, with no saddle by assumption", "times": "2", "note": "Many starts of SiH2I2* fell apart as they relaxed on the learned potential PET-MAD, so the simulation lets it split and rejoin with no saddle, beside any path that has one. DFT didn't test that.", "reaction_energy_eV": {"rev-vdW-DF2": -0.91, "r²SCAN+rVV10": -1.12, "optB88-vdW": -0.78, "RPBE": -0.73}}, {"step": "SiHI2* → SiI2* + H*", "times": "2", "rev-vdW-DF2": [-0.06, 0.25, 10.9, 11.3, 11.6], "r²SCAN+rVV10": [-0.04, 0.28, 10.6, 11.1, 11.4], "optB88-vdW": [0.01, 0.27, 10.7, 11.1, 11.4], "RPBE": [-0.06, 0.07, 12.7, 12.8, 12.9], "bonds_at_the_saddle": "Si–H 2.14 Å", "log10_prefactor": 13.5}, {"step": "SiI2* → SiI* + I*", "times": "2", "rev-vdW-DF2": [-0.55, 0.27, 9.5, 10.0, 10.3], "r²SCAN+rVV10": [-0.93, 0.16, 10.7, 11.0, 11.2], "optB88-vdW": [-0.44, 0.24, 9.8, 10.3, 10.6], "RPBE": [-0.71, 0.2, 10.2, 10.6, 10.9], "bonds_at_the_saddle": "I–Si 3.32 Å", "log10_prefactor": 12.4}, {"step": "SiI* → Si* + I*", "times": "2", "rev-vdW-DF2": [0.08, 0.39, 8.5, 9.3, 9.8], "r²SCAN+rVV10": [0.06, 0.54, 7.0, 8.0, 8.7], "optB88-vdW": [0.0, 0.35, 9.0, 9.7, 10.1], "RPBE": [0.31, 0.72, 5.1, 6.4, 7.3], "bonds_at_the_saddle": "Si–I 3.06 Å", "log10_prefactor": 12.7}, {"step": "OH* + I* → HI* + O*", "times": "4", "rev-vdW-DF2": [0.69, 0.69, 7.2, 8.2, 8.8], "r²SCAN+rVV10": [0.88, 0.88, 5.1, 6.6, 7.5], "optB88-vdW": [0.57, 0.57, 8.1, 8.8, 9.3], "RPBE": [0.55, 0.55, 7.6, 8.4, 9.0], "bonds_at_the_saddle": "I–H 1.71 Å, H–O 1.67 Å", "log10_prefactor": 14.2}, {"step": "HI* → HI(g)", "times": "4", "rev-vdW-DF2": [0.53, 0.53, 9.4, 10.3, 10.8], "r²SCAN+rVV10": [0.58, 0.58, 8.9, 9.9, 10.5], "optB88-vdW": [0.57, 0.57, 9.1, 9.9, 10.6], "RPBE": [0.09, 0.09, 13.0, 13.1, 13.1], "log10_prefactor": 14.9}, {"step": "NH* + O* → OH* + N*", "times": "4", "rev-vdW-DF2": [1.45, 1.45, -1.9, 0.9, 2.9], "r²SCAN+rVV10": [1.46, 1.49, -2.3, 0.3, 2.2], "optB88-vdW": [1.48, 1.48, -2.1, 0.7, 2.6], "RPBE": [1.55, 1.56, -3.0, -0.3, 1.6], "bonds_at_the_saddle": "N–H 1.57 Å, H–O 1.10 Å", "log10_prefactor": 13.7}, {"step": "H* + N* → NH*", "times": "4", "rev-vdW-DF2": [-0.9, 0.76, 5.5, 6.8, 7.7], "r²SCAN+rVV10": [-0.8, 0.95, 3.5, 5.1, 6.3], "optB88-vdW": [-0.88, 0.79, 5.1, 6.5, 7.5], "RPBE": [-1.04, 0.7, 6.1, 7.3, 8.2], "bonds_at_the_saddle": "N–H 1.49 Å", "log10_prefactor": 13.5}]}]}, "competing_reactions": {"fastest_steps_of_each_reactant_and_ligand": {"Co(CO)3(NO)*": [{"step": "Co(CO)3(NO)* → Co(CO)3* + NO*", "values": "as above"}, {"step": "Co(CO)3(NO)* → Co(CO)2(NO)* + CO*", "rev-vdW-DF2": [-0.66, 7.1, 8.2, 8.9], "r²SCAN+rVV10": [-0.7, 0.54, 7.4, 8.4, 9.1], "optB88-vdW": [-0.73, 0.55, 7.3, 8.3, 9.0], "RPBE": [-0.7, 0.67, 6.0, 7.3, 8.2], "bonds_at_the_saddle": "Co–C 2.63 Å", "log10_prefactor": 13.1}, {"step": "Co(CO)3(NO)* → Co(CO)3(NO)(g)", "rev-vdW-DF2": [2.38, 2.38, -6.1, -1.7, 1.3], "r²SCAN+rVV10": [2.78, 2.78, -10.4, -5.3, -1.7], "optB88-vdW": [2.38, 2.38, -6.0, -1.7, 1.3], "RPBE": [0.88, 0.88, 9.9, 11.5, 12.5], "log10_prefactor": 19.2}], "SiH2I2*": [{"step": "SiH2I2* → SiHI2* + H*, with no saddle by assumption", "values": "as above"}, {"step": "SiH2I2* → SiHI2* + H*", "note": "Its lowest proposed path had no saddle. Any further barrier is the height of a pose on that path over the lowest one.", "rev-vdW-DF2": [-0.91, 0.21, 10.8, 11.3, 11.7], "r²SCAN+rVV10": [-1.12, 0.26, 10.3, 10.9, 11.3], "optB88-vdW": [-0.78, 0.17, 11.3, 11.7, 12.0], "RPBE": [-0.73, 0.06, 12.4, 12.6, 12.8], "log10_prefactor": 13.2}, {"step": "SiH2I2* → SiH2I* + I*", "rev-vdW-DF2": [-1.14, 0.26, 10.0, 10.5, 10.8], "r²SCAN+rVV10": [-1.37, 0.33, 9.3, 9.9, 10.3], "optB88-vdW": [-1.03, 0.29, 9.6, 10.2, 10.5], "RPBE": [-0.98, 0.34, 9.1, 9.7, 10.2], "bonds_at_the_saddle": "Si–I 2.64 Å", "log10_prefactor": 12.8}, {"step": "SiH2I2* → SiH2I2(g)", "rev-vdW-DF2": [0.98, 0.98, 7.3, 8.9, 10.0], "r²SCAN+rVV10": [1.06, 1.06, 6.4, 8.2, 9.4], "optB88-vdW": [1.03, 1.03, 6.7, 8.4, 9.6], "RPBE": [-0.03, 0.0, 13.0, 13.1, 13.1], "log10_prefactor": 17.5}], "CO*": [{"step": "CO* → CO(g)", "values": "as above"}, {"step": "CO* → C* + O*", "rev-vdW-DF2": [-0.12, 2.06, -9.5, -5.8, -3.2], "r²SCAN+rVV10": [-0.36, 2.14, -10.3, -6.5, -3.8], "optB88-vdW": [-0.15, 2.07, -9.5, -5.8, -3.2], "RPBE": [0.16, 2.39, -13.0, -8.6, -5.6], "bonds_at_the_saddle": "C–O 1.78 Å", "log10_prefactor": 12.4}], "NO*": [{"step": "NO* → N* + O*", "rev-vdW-DF2": [-2.87, 0.26, 9.7, 10.0, 10.3], "r²SCAN+rVV10": [-3.23, 0.23, 10.0, 10.3, 10.6], "optB88-vdW": [-3.03, 0.07, 11.6, 11.7, 11.7], "RPBE": [-2.36, 0.64, 5.6, 6.7, 7.5], "bonds_at_the_saddle": "N–O 1.80 Å", "log10_prefactor": 12.3}, {"step": "NO* → NO(g)", "values": "as above"}]}, "the_precursor_alone": {"about": "One dose and purge of the precursor on the clean face at 400 °C, in rev-vdW-DF2's simulation.", "gases_given_off_less_taken_up_per_nm2": {"CO(g)": 22, "Co(CO)3(NO)(g)": -7.4, "N2(g)": 0.1}, "left_on_each_nm2": {"O*": 7.4, "N*": 7.2, "Co*": 4.5, "Si*": 2.0}, "one_of_its_routes": "Co(CO)3(NO)(g) → Co* + 3 CO(g) + N* + O*", "steps": [{"step": "Co(CO)3(NO)(g) → Co(CO)3(NO)*", "values": "as above"}, {"step": "Co(CO)3(NO)* → Co(CO)3* + NO*", "values": "as above"}, {"step": "Co(CO)3* → Co(CO)2* + CO*", "values": "as above"}, {"step": "Co(CO)2* → Co(CO)* + CO*", "values": "as above"}, {"step": "Co(CO)* → Co* + CO*", "values": "as above"}, {"step": "NO* → N* + O*", "values": "as above"}, {"step": "CO* → CO(g)", "times": "3", "values": "as above"}]}, "by_thermodynamics": {"about": "Each reactant's most favourable overall reaction by itself or with the film, whatever its rate, among the calculated solids and this network's gases, by rev-vdW-DF2's free energy at 300 °C.", "Co(CO)3(NO)": {"reaction": "27/4 CoSi2(s) + Co(CO)3(NO)(g) → 1/4 Si3N4(s) + 31/4 CoSi(s) + 2 SiO2(s) + 3 SiC(s)", "electronic energy, and free energy at 200, 300 and 400 °C with each gas at 1 bar, in eV": {"rev-vdW-DF2": [-16.1, -14.15, -13.77, -13.37], "r²SCAN+rVV10": [-17.57, -15.63, -15.24, -14.85], "optB88-vdW": [-16.54, -14.6, -14.22, -13.82], "RPBE": [-12.98, -11.04, -10.65, -10.26]}, "agreement": "The functionals agree on the sign at 300 °C, where they differ by up to 4.59 eV, or 34% of its mean size."}, "SiH2I2": {"reaction": "SiH2I2(g) → 1/2 Si(s) + 1/2 SiI4(g) + H2(g)", "electronic energy, and free energy at 200, 300 and 400 °C with each gas at 1 bar, in eV": {"rev-vdW-DF2": [-0.11, -0.29, -0.32, -0.35], "r²SCAN+rVV10": [-0.06, -0.24, -0.27, -0.3], "optB88-vdW": [-0.1, -0.27, -0.3, -0.34], "RPBE": [0.06, -0.11, -0.14, -0.17]}, "agreement": "The functionals agree on the sign at 300 °C, where they differ by up to 0.18 eV, or 70% of its mean size."}}, "decomposition_in_the_gas": {"method": "Single points in Gaussian bases in our DFT code, on PBE0-D3(BJ) structures, for the single steps that a search with the learned potential OrbMol-v2 found likeliest. Saddles have transition-state theory's rates, and bonds that break without one a ceiling, from rejoining at every collision. The rates are for 10 Pa of the vapour in 100 Pa of N2, and are forward ones alone, so less is lost where the products rejoin. Surfaces, chains and routes of several steps aren't counted, and can be far faster. Against 5 measured rates of silanes' and aluminium alkyls' eliminations at high pressure, the rates were off by a mean factor of 18.1 in ωB97M-V, 19.8 in PBE0-D3(BJ) and 86.0 in r²SCAN-D4. As free-energy barriers, in ωB97M-V, 8 differences between them of over 0.2 eV (0.68 on average) were 29% off, and 100% had the right sign. So ωB97M-V missed our pass mark (tenfold, with differences under 50% off and 85% right in sign). No transition metal's rate was checked, nor the slowing at low pressure. These rates aren't in the simulation.", "Co(CO)3(NO)": {"fastest_at_400_°C": "Co(CO)3(NO) → Co(CO)2(NO) + CO", "doubts": ["Some of these results are doubtful; see the notes after them."], "log10 of a ceiling on the calculated channels' forward rate per second at 200, 300 and 400 °C": {"ωB97M-V": [3.1, 4.5, 5.4], "PBE0-D3(BJ)": [1.3, 3.2, 4.4], "r²SCAN-D4": [-2.5, 0.6, 2.5], "ωB97M(2)": [-10.8, -5.6, -2.1]}, "notes_on_the_results": {"doubts": ["The energy of Co(CO)3(NO) → Co(CO)2(NO) + CO by ωB97M(2) lies 78 kJ/mol outside the other functionals' 125 to 198 (all electronic). Either side may be wrong.", "CCSD(T)'s energy of Co(CO)3(NO) → Co(CO)2(NO) + CO isn't given, as its restricted orbitals can't hold opposed spins."]}}, "SiH2I2": {"fastest_at_400_°C": "SiH2I2 → SiHI + HI", "log10 of the calculated channels' forward rate per second at 200, 300 and 400 °C": {"ωB97M-V": [-13.2, -8.7, -5.7], "PBE0-D3(BJ)": [-14.2, -9.5, -6.2], "r²SCAN-D4": [-14.1, -9.3, -6.1], "ωB97M(2)": [-13.8, -9.3, -6.1], "CCSD(T)": [-13.5, -9.0, -5.8]}}}}, "simulated_growth": {"about": "Simulated every 25 °C. Growth is the metal's atoms a nm² in the last cycle, and counts from 0.15. It's unlimited, as in chemical vapour deposition, if it's over 30 or if a dose of the precursor by itself still deposits over a quarter as much after 200 to 1,900 s of it, on the shared steps, which lack any traps or routes that this cycle's add. That deposit may then still be changing, by tenfold or more. What one reactant deposits otherwise is named at about that share, and etching is a net loss of the metal. Such rates assume an endless supply of gas. Self-limited growth needn't be saturated, since the cycle may clear the residues that stop a reactant by itself. A window is where growth is self-limited, the metal's share of the deposit is within 9 at.% of the film's, the precursor doesn't go on depositing with its residues, and no foreign solid is named. One is named only if it's favoured at the end of every dose (in unlimited growth, of the precursor's), among the elements and the incomplete set of compounds, nearly all binary, that were calculated. The face also has to hold over one atom a nm² of each of its foreign elements, even if only in whole ligands, so a solid may be favoured within a window too. Of several, the one that gains most for each of its atoms is named, though another may be more stable. All four functionals put every checked deposition from a halide, a carbonyl or RuO4 too far uphill, by about half of its enthalpy's mean size, so a lack of growth, or etching, may be false even where they agree.", "doubt": "The precursor's carbon has no sink in the model's main runs, so any that stays shuts the face, and limits the growth by assumption. A lack of deposition by the precursor alone, or a window's upper end, is therefore no sign that it's stable. In the other limit, if its carbon can also become graphite with no barrier, which may be too easy, the precursor alone still stops up to 650 °C in rev-vdW-DF2. Other residues, or fragments that don't reach bare C, can still shut the face, so that is no sign of stability either. Near or below the simulated amounts of N* and O*, DFT's layers rebuild the face or react, so their saturation is unsure, and a real face may go on reacting.", "rev-vdW-DF2": {"outcomes": {"50 to 400 °C": "no growth of CoSi2, with solid Si3N4 favoured", "425 to 650 °C": "no growth of CoSi2, with solid SiO2 favoured"}, "°C": [100, 150, 200, 250, 300, 350, 400], "Co in a cycle": [0.006, 0, 0, 0, 0, 0.02, 0.013], "Si in a cycle": [0.012, 0, 0, 0, 0, 0.039, 0.027], "Co from the precursor alone, with no sink for its carbon": [0, 0, 0, 0, 0, 0.0084, 0.02], "Co from the precursor alone, if its residues can form solids, and its carbon graphite, with no barrier": [0, 0, 0, 0, 0, 0.0084, 0.02], "still_changing_in_the_last_cycle": "100 and 350 to 450 °C", "earlier_cycles_that_did_grow_where_the_last_doesn't,_if_ten_or_more": {"400 °C": 20}, "C left in broken ligands by its first dose": [0, 0, 0, 0, 0, 0, 0], "at_400_°C_where_the_cycles_give_no_growth": {"left_on_each_nm2": {"O*": 16, "Si*": 15, "N*": 1.2}, "most_limiting_step": "The face is still slowly filling with O, of which the doses remove less than they bring."}}, "r²SCAN+rVV10": {"outcomes": {"50 to 525 °C": "no growth of CoSi2, with solid Si3N4 favoured", "550 to 650 °C": "no growth of CoSi2, with solid SiO2 favoured"}, "°C": [100, 150, 200, 250, 300, 350, 400], "Co in a cycle": [0.005, 0, 0, 0, 0, 0, 0], "Si in a cycle": [0.01, 0, 0, 0, 0, 0, 0.0068], "Co from the precursor alone, with no sink for its carbon": [0, 0, 0, 0, 0, 0, 0], "Co from the precursor alone, if its residues can form solids, and its carbon graphite, with no barrier": [0, 0, 0, 0, 0, 0, 0], "still_changing_in_the_last_cycle": "125 and 475 to 600 °C", "C left in broken ligands by its first dose": [0, 0, 0, 0, 0, 0, 0], "at_400_°C_where_the_cycles_give_no_growth": {"left_on_each_nm2": {"Si*": 15, "O*": 8.6, "N*": 7.9}, "most_limiting_step": "The face is still slowly filling with O, of which the doses remove less than they bring."}}, "optB88-vdW": {"outcomes": {"50 to 425 °C": "no growth of CoSi2, with solid Si3N4 favoured", "450 to 650 °C": "no growth of CoSi2, with solid SiO2 favoured"}, "°C": [100, 150, 200, 250, 300, 350, 400], "Co in a cycle": [0, 0, 0, 0, 0, 0.0089, 0.024], "Si in a cycle": [0, 0, 0, 0, 0, 0.018, 0.047], "Co from the precursor alone, with no sink for its carbon": [0, 0, 0, 0, 0, 0, 0.027], "Co from the precursor alone, if its residues can form solids, and its carbon graphite, with no barrier": [0, 0, 0, 0, 0, 0, 0.027], "still_changing_in_the_last_cycle": "375 to 475 °C", "C left in broken ligands by its first dose": [0, 0, 0, 0, 0, 0, 0], "at_400_°C_where_the_cycles_give_no_growth": {"left_on_each_nm2": {"Si*": 15, "O*": 14, "N*": 2.9}, "most_limiting_step": "The face is still slowly filling with O, of which the doses remove less than they bring."}}, "RPBE": {"outcomes": {"50 to 375 °C": "no growth of CoSi2, with solid Si3N4 favoured", "400 to 650 °C": "no growth of CoSi2, with solid SiO2 favoured"}, "°C": [100, 150, 200, 250, 300, 350, 400], "Co in a cycle": [0, 0, 0, 0.0061, 0.022, 0.1, 0.12], "Si in a cycle": [0, 0, 0.027, 0.013, 0.044, 0.2, 0.23], "Co from the precursor alone, with no sink for its carbon": [0, 0, 0, 0, 0, 0.048, 0.03], "Co from the precursor alone, if its residues can form solids, and its carbon graphite, with no barrier": [0, 0, 0, 0, 0, 0.048, 0.03], "still_changing_in_the_last_cycle": "225 to 300 and 350 to 650 °C", "earlier_cycles_that_did_grow_where_the_last_doesn't,_if_ten_or_more": {"375 °C": 39, "400 °C": 52}, "C left in broken ligands by its first dose": [0, 0, 0, 0, 0, 0, 0], "at_400_°C_where_the_cycles_give_no_growth": {"left_on_each_nm2": {"Si*": 14, "O*": 9.3, "Co*": 3.3, "N*": 0.87}, "most_limiting_step": "None was found within a few cycles, but making Co(CO)3(NO)* → Co(CO)3* + NO* ten times faster both ways helps later. Over the last 20 of 200 more cycles the mean growth is 0.043 with that haste, and 0.027 without. No other step was followed so long."}}, "rev-vdW-DF2, if every adsorbate crowds every other": {"50 to 400 °C": "no growth of CoSi2, with solid Si3N4 favoured", "425 to 650 °C": "no growth of CoSi2, with solid SiO2 favoured"}, "rev-vdW-DF2, if a metal atom can join or leave the film with one halogen, as at a kink": {"50 to 400 °C": "no growth of CoSi2, with solid Si3N4 favoured", "425 to 650 °C": "no growth of CoSi2, with solid SiO2 favoured"}}, "one_simulated_cycle": {"about": "Cycle 100 of rev-vdW-DF2's simulation at 400 °C, on each nm². Only the largest amounts are given.", "doses": [{"dose": "Co(CO)3(NO)", "gases_given_off_less_taken_up": {"CO(g)": 0.04, "Co(CO)3(NO)(g)": -0.013}, "left_after_its_purge": {"O*": 16, "Si*": 15, "N*": 1.2}, "change_in_solids": {}}, {"dose": "SiH2I2", "gases_given_off_less_taken_up": {"SiH2I2(g)": -18, "H2(g)": 18, "SiI2(g)": 18, "I2(g)": 0.02, "I(g)": 0.014, "N2(g)": 0.0076}, "left_after_its_purge": {"O*": 16, "Si*": 15, "N*": 1.2}, "change_in_solids": {}}], "atoms_still_piling_up_in_each_cycle": {"O": 0.013}}, "simulated_window_up_to_400_°C": {"rev-vdW-DF2": "none", "r²SCAN+rVV10": "none", "optB88-vdW": "none", "RPBE": "none", "agreement": "No functional has one.", "rev-vdW-DF2, if every adsorbate crowds every other": "none", "rev-vdW-DF2, if a metal atom can join or leave the film with one halogen, as at a kink": "none"}}